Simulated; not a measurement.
{"formula": "CsGdSe4", "space_group": "P4/nbm", "property": "orbital make-up of the electronic states", "method": {"name": "r²SCAN+rVV10, with Löwdin's projections of the states", "program": "our DFT code", "known_error": "In our tests on 61 crystals, our DFT code and VASP agreed within 0.05 eV on a centre and 1 point on a share nine times in ten, but another choice of orbitals often changes a share by 10 to 60% of itself, and typically moves a centre by 0.1 eV, or by 0.3 for an early metal's d and 0.7 for a metal's p."}, "notes": ["Our DFT code projects the states on free atoms' orbitals, made orthogonal by Löwdin's method, and our own script averages over energy, so counts and shares are approximate.", "A shell's centre is the mean energy of the middle 80% of its filled states, over all its element's atoms, and its marks are the means around their 10% and 90% points. Its count includes its share of the bonds, so a formally empty shell has one too.", "r²SCAN puts Gd's filled 4f states about 3 eV too high, and its empty ones too low.", "Energies are from the valence-band top, and states are counted down to −12 eV, or −17 for Cs 5p, Gd 5d and Se 4p. A shell may have gaps between its marks, so its centre is a mean and needn't be a level. Weight in a distant band can pull a mark far out, and the centre too.", "The shares of the highest filled and the lowest empty state are means over any states that are degenerate with them. Those within 0.3 eV can differ, since a flatter band nearby can outweigh that state.", "The rest of the states lies in shells that aren't named, such as most elements' outer s, or in no orbital, as between the atoms. Most metals' empty p shells aren't projected on, so their neighbours' counts and shares take in part of that weight.", "The empty d shell of Cs isn't projected on, so the other atoms' shares take in part of that weight.", "The d shell of Gd is wide enough to take in part of the neighbours' states, so its weight in the filled states can be too high.", "These states are calculated without spin–orbit coupling, which would split Cs 5p, Gd 4f and Se 4p.", "The remaining notes are on the crystal's structure and ground state.", "r²SCAN+rVV10 can choose the wrong magnetic order, or give one to a crystal that really has none."], "caution": "The crystal's structure or ground state is in some doubt; see the notes after the results.", "values": {"filled_shells": {"Cs 5p": {"electrons_per_atom": 6.0, "centre_eV": -9.06, "lower_mark_eV": -9.3, "upper_mark_eV": -8.9}, "Gd 5d": {"electrons_per_atom": 1.9, "centre_eV": null, "lower_mark_eV": null, "upper_mark_eV": -1.3}, "Gd 4f": {"electrons_per_atom": 7.1, "centre_eV": -5.3, "lower_mark_eV": -5.4, "upper_mark_eV": -5.2}, "Se 4p": {"electrons_per_atom": 4.5, "centre_eV": -3.05, "lower_mark_eV": -5.7, "upper_mark_eV": -1.2}}, "shares_within_0.3_eV_of_the_valence_band_top_percent": {"Se 4p": 84, "Gd 5d": 8, "Gd 4f": 6, "the rest": 1}, "shares_within_0.3_eV_of_the_conduction_band_bottom_percent": {"Se 4p": 57, "Gd 5d": 21, "Gd 4f": 6, "the rest": 15}, "shares_of_the_highest_filled_state_percent": {"Se 4p": 85, "Gd 4f": 8, "Gd 5d": 7, "the rest": 1}, "shares_of_the_lowest_empty_state_percent": {"Se 4p": 55, "Gd 5d": 24, "Gd 4f": 3, "the rest": 18}}, "structure": {"origin_choice": 2, "cell": {"a": 6.299, "c": 8.935}, "sites": [["Cs", "2a", 0.25, 0.25, 0], ["Gd", "2b", 0.25, 0.25, 0.5], ["Se", "8m", 0.1153, 0.8847, 0.3073]], "relaxed_in": "r²SCAN+rVV10", "starting_structure": "a calculated one, made by putting other elements into a structure from the Materials Project or the Crystallography Open Database and relaxing it with the learned potential PET-OMat"}, "ground_state": {"method": "r²SCAN+rVV10", "program": "our DFT code", "energy_above_hull_meV_per_atom": 0, "magnetic_order": "antiferromagnetic"}, "notes_on_the_results": {"notes": ["Part of Gd 5d lies far down, among the s bands, which pull its lower mark down to −12.6 eV, and can pull its centre too, which comes out at −3.78 eV, so neither is given as a value.", "The highest energy at which Cs 5p holds most of the states is −8.83 eV, and the next band begins 3.15 eV above that.", "The remaining notes are on the crystal's structure and ground state.", "At its size, the gap in r²SCAN+rVV10 is typically 20 to 40% too narrow, by our tests, and can be under half the real one."]}, "run_times": {"this_property": ["Our DFT code, r²SCAN+rVV10 single point with density of states (12 atoms, 100 k-points, 567-point k-mesh for the density of states, spin-polarised): 94 s on 16 vCPUs (Intel Xeon)."]}}